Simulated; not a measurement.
{"formula": "InSbS3", "space_group": "C2/m", "property": "lattice thermal conductivity", "of": {"temperature_K": 300}, "method": {"name": "harmonic phonons by finite displacements in r²SCAN+rVV10", "program": "Our DFT code for the forces and phonopy 4.13 for the interpolation, with our own scripts for the force constants and sums", "known_error": "In our tests of r²SCAN, 11 of 136 crystals with a measured structure had an imaginary mode, and in 7 crystals whose lowest mode was at 20i to 73i cm⁻¹, VASP's lay within 9 cm⁻¹ of it."}, "notes": ["Wavevectors q are in the reciprocal axes of the conventional cell.", "The values leave out spin–orbit coupling.", "The remaining notes are on the crystal's structure and ground state.", "The gap in r²SCAN+rVV10 is typically 20 to 30% too narrow, by our tests."], "caution": "The crystal's structure or ground state is in some doubt; see the notes after the results.", "values": {"conductivity_W_per_m_K": null}, "structure": {"cell": {"a": 18.943, "b": 3.984, "c": 6.471, "beta": 93.37}, "sites": [["In", "4i", 0.1053, 0, 0.0679], ["Sb", "4i", 0.4043, 0, 0.4342], ["S", "4i", 0.0165, 0, 0.7559], ["S", "4i", 0.1734, 0, 0.4185], ["S", "4i", 0.3317, 0, 0.0951]], "relaxed_in": "r²SCAN+rVV10", "starting_structure": "a calculated one from the Alexandria database"}, "ground_state": {"method": "r²SCAN+rVV10", "program": "our DFT code", "energy_above_hull_meV_per_atom": 99, "magnetic_order": "none"}, "notes_on_the_results": {"notes": ["No conductivity was calculated, since the Boltzmann equation needs every phonon to be real.", "There are imaginary modes at 6 of the 6 wavevectors that were calculated. The lowest calculated mode is 62i cm⁻¹ at q = (1/2, 1/2, 0). It has 50% of its kinetic energy on Sb and 48% on S. S moves furthest. So the crystal would distort at 0 K, unless zero-point motion prevents it. Heat can make such a structure stable, which harmonic phonons can't show.", "The remaining notes are on the crystal's structure and ground state.", "The crystal lies 99 meV per atom above another structure of this formula, one from the Materials Project in space group Pnma."]}, "run_times": {"this_property": ["Our DFT code, r²SCAN+rVV10 single point (10 atoms, 120 k-points): 9 s on 4 vCPUs (AMD EPYC).", "Our DFT code, r²SCAN+rVV10 single point, 82 runs: from 7 s (10 atoms, 120 k-points) to 21 s (20 atoms, 60 k-points) on 16 vCPUs, summing to 19 min.", "Our DFT code, r²SCAN DFPT permittivity and Born charges with their ground state (10 atoms, 60 k-points, further k-points of its own for the field's response): 17 s on 16 vCPUs (AMD EPYC).", "phonopy, phonon spectrum and thermal properties from given force constants (10 atoms): 3 s on 4 vCPUs (AMD EPYC).", "phonopy, phonon density of states from given force constants (10 atoms): 2 s on 4 vCPUs (AMD EPYC).", "Together these used 5.2 vCPU-hours."]}}